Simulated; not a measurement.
{"formula": "TaFeRu2", "space_group": "Fm-3m", "property": "plasma frequency and Fermi velocity", "method": {"name": "r²SCAN", "program": "The DFT code and BoltzTraP2 26.3.1", "known_error": "In our tests on 28 metals, its plasma frequencies missed the measured ones by 13% in the median and were mostly too high, most of all in the magnets Fe and FeSn, at 1.7 and 2.6 times the measured."}, "notes": ["BoltzTraP2 interpolated the bands from 286 irreducible k-points. The sums over the Fermi surface are at 300 K, without spin–orbit coupling. The plasma frequency is Drude's, unscreened. All electrons are taken to have one mean free path λ, which isn't calculated. Correlations that make electrons heavier are left out.", "These are the figures of the magnetic order that is given, and can change much with that order.", "The remaining notes are on the crystal's structure and ground state.", "The magnetic orders were compared without spin–orbit coupling, which is strong on Ru, and can change which is lowest.", "r²SCAN can give a metal moments that are too large, or that the real one lacks, and can choose the wrong order."], "structure": {"cell": {"a": 6.149}, "sites": [["Ta", "4a", 0, 0, 0], ["Fe", "4b", 0.5, 0.5, 0.5], ["Ru", "8c", 0.25, 0.25, 0.25]], "relaxed_in": "r²SCAN", "starting_structure": "a calculated one from the Open Quantum Materials Database"}, "values": {"plasma_frequency_eV": 3.94, "rms_fermi_velocity_1e5_m_per_s": 6.18, "resistivity_times_mean_free_path_1e-16_ohm_m2": 20.2, "spin_polarisation_of_current_percent": -11}, "ground_state": {"method": "r²SCAN", "program": "dft", "energy_above_hull_meV_per_atom": 0, "magnetic_order": "ferromagnetic"}, "notes_on_the_results": {"notes": ["The mean plasma frequency is 2.63 eV for the majority spin and 2.93 eV for the minority spin, which add in squares. In these sums the two spins have 0.10 and 0.13 states per eV and atom, with root-mean-square velocities of 6.29 and 6.09 × 10⁵ m/s. With one relaxation time, the current's spin polarisation is 11%, in favour of the minority spin."]}, "run_times": {"this_property": ["r²SCAN single point with band energies, 5 runs (4 atoms, 15×15×15 k-mesh, spin-polarised): from 13 s (bands at 56 k-points) to 21 s (bands at 320 k-points) on 4 vCPUs (AMD EPYC), summing to 88 s.", "BoltzTraP2, band interpolation and Boltzmann transport, 3 runs (4 atoms, 9 bands): from 15 s (120 irreducible k-points) to 18 s (56 irreducible k-points) on 4 vCPUs (Intel Xeon), summing to 49 s.", "Together these used 9.1 vCPU-minutes."]}}